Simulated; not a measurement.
{"formula": "Ni2Zn3In", "space_group": "P6/mmm", "property": "orbital make-up of the electronic states", "method": {"name": "r²SCAN, with Löwdin's projections of the states", "program": "our DFT code", "known_error": "In our tests on 61 crystals, our DFT code and VASP agreed within 0.05 eV on a centre and 1 point on a share nine times in ten, but another choice of orbitals often changes a share by 10 to 60% of itself, and typically moves a centre by 0.1 eV, or by 0.3 for an early metal's d and 0.7 for a metal's p."}, "notes": ["Our DFT code projects the states on free atoms' orbitals, made orthogonal by Löwdin's method, and our own script averages over energy, so counts and shares are approximate.", "A shell's centre is the mean energy of the middle 80% of its filled states, over all its element's atoms, and its marks are the means around their 10% and 90% points. Its count includes its share of the bonds, so a formally empty shell has one too.", "In our tests against measurement (in arXiv:1505.05245 and arXiv:2007.11150), r²SCAN put the d states of Zn and Cd 1.6 to 3.2 eV too high.", "Energies are from the Fermi level, and states are counted down to −12 eV, or −17 for Zn 3d, In 5s and In 5p. A shell may have gaps between its marks, so its centre is a mean and needn't be a level. Weight in a distant band can pull a mark far out, and the centre too.", "Densities of states are of both spins, and are converged to about 5%, except beside narrow peaks and in dips. Those at the Fermi level are averaged over about 0.1 eV, so beside a steep edge they take in its tail.", "The rest of the states lies in shells that aren't named, such as most elements' outer s, or in no orbital, as between the atoms. Most metals' empty p shells aren't projected on, so their neighbours' counts and shares take in part of that weight.", "These states are calculated without spin–orbit coupling, which would split In 5p."], "values": {"filled_shells": {"Ni 3d": {"electrons_per_atom": 9.0, "centre_eV": -1.82, "lower_mark_eV": -3.0, "upper_mark_eV": -0.8}, "Zn 3d": {"electrons_per_atom": 10.0, "centre_eV": -7.86, "lower_mark_eV": -8.5, "upper_mark_eV": -7.2}, "In 5s": {"electrons_per_atom": 1.4, "centre_eV": -6.14, "lower_mark_eV": -8.9, "upper_mark_eV": -3.2}, "In 5p": {"electrons_per_atom": 2.9, "centre_eV": -3.57, "lower_mark_eV": -7.9, "upper_mark_eV": -0.6}}, "states_at_the_fermi_level_per_eV_per_atom": 0.45, "mean_states_per_eV_per_atom_in_ranges_from_the_fermi_level": {"−1.5 to 0 eV": 0.89, "−0.3 to 0 eV": 0.42, "0 to 0.3 eV": 0.44, "0 to 1.5 eV": 0.28}, "shares_at_the_fermi_level_percent": {"Ni 3d": 49, "In 5p": 17, "In 5s": 4, "Zn 3d": 1, "the rest": 28}, "states_at_the_fermi_level_per_eV_per_atom_of_its_element": {"Ni 3d": 0.66, "Zn 3d": 0.01, "In 5s": 0.12, "In 5p": 0.47}}, "structure": {"cell": {"a": 4.897, "c": 4.097}, "sites": [["Ni", "2c", "1/3", "2/3", 0], ["Zn", "3g", 0.5, 0, 0.5], ["In", "1a", 0, 0, 0]], "relaxed_in": "r²SCAN", "starting_structure": "a calculated one from the Alexandria database"}, "ground_state": {"method": "r²SCAN", "program": "our DFT code", "energy_above_hull_meV_per_atom": 88, "magnetic_order": "none"}, "notes_on_the_results": {"notes": ["Within 1.5 eV of the Fermi level the density of states, per eV and atom and averaged over about 0.1 eV, is highest (1.53) at −1.35 eV. It stays above half of that from −1.63 to −0.68 eV, which reaches beyond those 1.5 eV. Within 1.5 eV of the Fermi level it is lowest (0.19) at the upper end of that range."]}, "run_times": {"this_property": ["Our DFT code, r²SCAN single point with density of states (6 atoms, 9×9×9 k-mesh, 16×16×16 k-mesh for the density of states): 24 s on 4 vCPUs (AMD EPYC)."]}}